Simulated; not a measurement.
{"formula": "Li(NH3)At", "space_group": "P2_1", "property": "electric field gradients and quadrupole couplings", "method": {"name": "r²SCAN+rVV10", "program": "dft", "known_error": "In our tests on 74 crystals, 83 quadrupole couplings of various elements lay typically 10% from the measured ones, and within 25% four times in five, though small ones can be far off."}, "notes": ["The gradients are for atoms at rest. Vzz is the tensor's principal value of largest size. A coupling is the size of eQVzz/h, for the isotope's tabulated quadrupole moment Q (Stone, IAEA, INDC(NDS)-0833, 2021). A site's number counts its element's sites in the structure's order.", "Spin–orbit coupling is left out, which can move the gradients at and beside At. In our tests it moved some heavy elements' by next to nothing, and Bi's in Bi₂Se₃ by over half.", "We haven't compared a gradient at At with measurement, so the known error doesn't cover it.", "Our tests had no ²H, and no ¹⁴N in a molecule. Where water or a CH₃, NH₃ or NH₄ group turns, a measured coupling is an average, and can be far smaller.", "The remaining notes are on the crystal's structure and ground state.", "Nearly all the compounds of At from which the hull is built are copies of like elements' compounds, so a missing competing phase is likelier than usual.", "Spin–orbit coupling, left out unless a result names it, is strong in At. In our r²SCAN tests it raised four astatides' formation energies by 0.2 eV per At atom, lowered KAtF₄'s by as much, and narrowed the astatides' gaps by up to 0.9 eV.", "The gap in r²SCAN+rVV10 is typically 20 to 30% too narrow, by our tests.", "With spin–orbit coupling a gap in r²SCAN+rVV10 is usually too narrow, so it needn't be nearer the real one than the gap without."], "values": {"sites": {"Li": {"Vzz_1e21_V_per_m2": -0.24, "asymmetry": 0.0, "isotope": "7Li", "quadrupole_coupling_size_MHz": 0.233, "highest_NQR_line_MHz": 0.117}, "N": {"Vzz_1e21_V_per_m2": -7.22, "asymmetry": 0.02, "Vzz_axis": "at 67° to the line to its nearest atom, an H", "isotope": "14N", "quadrupole_coupling_size_MHz": 3.57, "highest_NQR_line_MHz": 2.69}, "H1": {"Vzz_1e21_V_per_m2": 3.57, "asymmetry": 0.09, "isotope": "2H", "quadrupole_coupling_size_MHz": 0.246, "highest_NQR_line_MHz": 0.191}, "H2": {"Vzz_1e21_V_per_m2": 3.57, "asymmetry": 0.1, "isotope": "2H", "quadrupole_coupling_size_MHz": 0.247, "highest_NQR_line_MHz": 0.191}, "H3": {"Vzz_1e21_V_per_m2": 3.55, "asymmetry": 0.1, "isotope": "2H", "quadrupole_coupling_size_MHz": 0.246, "highest_NQR_line_MHz": 0.19}, "At": {"Vzz_1e21_V_per_m2": -8.59, "asymmetry": 0.48}}}, "structure": {"cell": {"a": 4.663, "b": 6.009, "c": 7.603, "beta": 107.68}, "sites": [["Li", "2a", 0.1721, 0, 0.345], ["N", "2a", 0.0728, 0.7693, 0.1469], ["H", "2a", 0.1113, 0.615, 0.2045], ["H", "2a", 0.146, 0.2698, 0.9336], ["H", "2a", 0.1969, 0.7784, 0.0576], ["At", "2a", 0.35, 0.7818, 0.6996]], "relaxed_in": "r²SCAN+rVV10", "starting_structure": "a guess, made by putting other elements into another crystal's structure, with its cell estimated from like compounds, by learned potentials and a fit to DFT's volumes"}, "ground_state": {"method": "r²SCAN+rVV10", "program": "dft", "energy_above_hull_meV_per_atom": 0, "magnetic_order": "none"}, "notes_on_the_results": {"notes": ["Among the atoms of N, Vzz lies along 2 different directions.", "By Löwdin's projections, N's p orbital along the axis of Vzz holds 1.79 electrons, and the two across it 1.32 each on average. These counts move charge from anions to cations, so they compare only between sites with like neighbours, and to about 0.03 electron. In our tests such counts followed large changes of a gradient, but not always those of about 10%.", "The remaining notes are on the crystal's structure and ground state.", "The crystal's structure is within 0.1 Å of space group Cmc2_1."]}, "run_times": {"this_property": ["r²SCAN+rVV10 single point with electric field gradients (12 atoms, 200 k-points): 10 s on 16 vCPUs (Intel Xeon).", "r²SCAN+rVV10 single point (12 atoms, 200 k-points): 14 s on 16 vCPUs (AMD EPYC).", "Together these used 6.4 vCPU-minutes."]}}